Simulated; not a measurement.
{"material": "ZnO with Mn on 33.3% of the cation sites, stress-free", "series": ["ZnO with 16 X on cation sites, in a cell of 48 formula units, stress-free: the element X changes", "ZnO with n Mn on cation sites, in a cell of 48 formula units, stress-free: the number n changes"], "method": "Plane-wave PAW DFT in our DFT code, with static nuclei, in a neutral periodic cell of 48 formula units, Zn32Mn16O48. Structures were searched with the learned potential PET-MAD, which also proposed the steps, and relaxed on r²SCAN+rVV10's forces at the k-point (¼, ¼, ¼). Values in r²SCAN, PBEsol and LDA are each relaxed again in that functional, on its own lattice, and HSE06's are single points on the r²SCAN+rVV10 structures. Energies, gaps and charges are taken on four k-points that include Γ, after a search for lower electronic states, which also tries spin in the main method, and in the others if the gap is narrow. A gap is between the last filled and the first empty level there, a defect's included. The smooth cutoff is centred at 570 eV, or 510 eV in HSE06. The cell's size and c/a are free, and it keeps its hexagonal or cubic shape. The cations are in one fixed quasi-random arrangement. The moments of Mn start high and parallel, and there is no Hubbard U. The search for lower states seldom changes that order, though opposed moments can lie lower, and by unlike amounts in different structures. Coordinations are Hoppe's effective ones, with their weighted bond lengths. The layered structure is the wurtzite's own cell, relaxed with each column's mean buckling held at zero, so it needn't be a minimum. Rock salt and zinc blende have a quasi-random arrangement of their own. Two cells' levels are lined up by the mean electrostatic potential at their O atoms. There is no vibrational, surface or interface energy.", "known_errors": ["The checks against measurements give mean differences, for r²SCAN+rVV10 unless another method is named. Our marks were set beforehand. A value's is in brackets, and changes between compositions or stresses have to be within 50% of their size, with 80% going the right way.", "The lattice constant a, against AlScN and GaScN films: 0.8% off on 13 values (mark 1%); the changes are 31% off; 9 of 9 go the right way. This met our marks.", "The ratio c/a, against AlScN, AlBN, GaScN and ZnMgO films: 0.9% off on 20 values (mark 1.5%); the changes are 33% off; 12 of 12 go the right way. This met our marks.", "The HSE06 gap, against AlScN, AlBN, AlYN and ZnMgO films: 12% off on 13 values (mark 10%); the changes are 39% off; 7 of 8 go the right way. This missed our marks.", "The dopant's share past which rock salt is lower than wurtzite, against where it first appears in films: 33% off on 4 values (mark 25%). This missed our marks. It's 49% against 35 to 40% in AlScN, 37% against 58% in ZnMgO, and 19% against 30% in AlCrN.", "Other dopants weren't checked, nor the effects of vacancies or strain.", "VASP's r²SCAN+rVV10 differs by 1% on 7 energies (of 339 meV per formula unit on average).", "In undoped crystals, on 33 energies (of 350 meV per formula unit on average), the differences from the RPA are 3% for r²SCAN+rVV10, 5% for r²SCAN, 9% for PBEsol, 6% for LDA and 4% for HSE06.", "A doped cell's stress-free phases are searched twice, the second time harder. So a lower form may remain.", "Another quasi-random arrangement of the dopants changed 36 energies between phases by 5% on average, and 27 meV per formula unit at most."], "doubts": ["Some of these results are doubtful; see the notes after them."], "energy_over_the_wurtzite_phase_meV_per_formula_unit": {"layered hexagonal (held flat)": {"r²SCAN+rVV10": 70.5, "r²SCAN": 82.3, "PBEsol": 91.2, "LDA": 90.8, "HSE06": 92.5, "methods_agree_on_the_sign": "yes"}, "rock salt": {"r²SCAN+rVV10": 80.7, "r²SCAN": 132.9, "PBEsol": 160.3, "LDA": 150.8, "HSE06": 178.1, "methods_agree_on_the_sign": "yes"}, "zinc blende": {"r²SCAN+rVV10": 16.0, "r²SCAN": 16.6, "PBEsol": 9.6, "LDA": 8.8, "HSE06": 24.0, "methods_agree_on_the_sign": "yes"}}, "lowest_of_these": {"r²SCAN+rVV10": "wurtzite", "r²SCAN": "wurtzite", "PBEsol": "wurtzite", "LDA": "wurtzite", "HSE06": "wurtzite"}, "changes": {"from": "ZnO, stress-free", "the layered hexagonal (held flat) phase's energy over the wurtzite phase's, in meV per formula unit": {"r²SCAN+rVV10": -37.1, "r²SCAN": -36.5, "PBEsol": -30.5, "LDA": -33.6, "HSE06": -38.7, "methods_agree_on_the_sign": "yes"}, "the rock salt phase's energy over the wurtzite phase's, in meV per formula unit": {"r²SCAN+rVV10": -71.0, "r²SCAN": -73.0, "PBEsol": -63.9, "LDA": -65.9, "HSE06": -85.3, "methods_agree_on_the_sign": "yes"}, "the zinc blende phase's energy over the wurtzite phase's, in meV per formula unit": {"r²SCAN+rVV10": -1.4, "r²SCAN": -1.4, "PBEsol": -4.4, "LDA": -4.4, "HSE06": 1.1, "methods_agree_on_the_sign": "too close to tell"}, "the wurtzite phase's gap, in eV": {"r²SCAN+rVV10": -1.2, "r²SCAN": -1.25, "PBEsol": -0.72, "LDA": -0.81, "HSE06": -1.5, "methods_agree_on_the_sign": "yes"}, "the wurtzite phase's last filled and first empty levels, in eV": {"HSE06": [1.36, -0.14]}}, "phases": {"wurtzite": {"search": "PET-MAD relaxed 51 starts, of which 51 kept this phase, and r²SCAN+rVV10 refined 2.", "r²SCAN+rVV10": {"a_A": 3.273, "c_A": 5.253, "c_over_a": 1.605, "mean_u": 0.3807, "least_and_most_buckling_of_a_column_A": [0.57, 0.66], "volume_per_cation_site_A3": 24.37, "by_element": {"Zn": {"coordination": 4.0, "bond_A": 1.972, "bader_charge_e": 1.28}, "Mn": {"coordination": 4.0, "bond_A": 2.038, "bader_charge_e": 1.43}, "O": {"coordination": 4.0, "bond_A": 1.992, "bader_charge_e": -1.33}}, "moment_muB": 80.0}, "r²SCAN": {"a_A": 3.284, "c_A": 5.27}, "PBEsol": {"a_A": 3.265, "c_A": 5.272}, "LDA": {"a_A": 3.221, "c_A": 5.216}, "gap_eV": {"r²SCAN+rVV10": 0.01, "r²SCAN": 0.01, "PBEsol": 0.0, "LDA": 0.0, "HSE06": 1.07}}, "layered hexagonal (held flat)": {"r²SCAN+rVV10": {"a_A": 3.477, "c_A": 4.446, "c_over_a": 1.279, "mean_u": 0.5, "least_and_most_buckling_of_a_column_A": [0.0, 0.0], "volume_per_cation_site_A3": 23.28, "by_element": {"Zn": {"coordination": 4.5, "bond_A": 2.036, "bader_charge_e": 1.3}, "Mn": {"coordination": 4.8, "bond_A": 2.104, "bader_charge_e": 1.46}, "O": {"coordination": 4.5, "bond_A": 2.058, "bader_charge_e": -1.35}}, "moment_muB": 79.5}, "r²SCAN": {"a_A": 3.484, "c_A": 4.471}, "PBEsol": {"a_A": 3.473, "c_A": 4.46}, "LDA": {"a_A": 3.435, "c_A": 4.387}, "gap_eV": {"r²SCAN+rVV10": 0.0, "r²SCAN": 0.0, "PBEsol": 0.0, "LDA": 0.0, "HSE06": 0.78}, "last_filled_and_first_empty_levels'_shifts_from_the_wurtzite_phase_eV": {"HSE06": [0.39, 0.1]}}, "rock salt": {"search": "PET-MAD relaxed 51 starts, of which 51 kept this phase, and r²SCAN+rVV10 refined 2.", "r²SCAN+rVV10": {"a_A": 4.313, "volume_per_cation_site_A3": 20.05, "by_element": {"Zn": {"coordination": 6.0, "bond_A": 2.14, "bader_charge_e": 1.32}, "Mn": {"coordination": 6.0, "bond_A": 2.184, "bader_charge_e": 1.48}, "O": {"coordination": 6.0, "bond_A": 2.154, "bader_charge_e": -1.37}}, "moment_muB": 80.0}, "r²SCAN": {"a_A": 4.326}, "PBEsol": {"a_A": 4.317}, "LDA": {"a_A": 4.264}, "gap_eV": {"r²SCAN+rVV10": 0.0, "r²SCAN": 0.0, "PBEsol": 0.0, "LDA": 0.0, "HSE06": 0.93}, "last_filled_and_first_empty_levels'_shifts_from_the_wurtzite_phase_eV": {"HSE06": [0.56, 0.43]}}, "zinc blende": {"search": "PET-MAD relaxed 51 starts, of which 51 kept this phase, and r²SCAN+rVV10 refined 2.", "r²SCAN+rVV10": {"a_A": 4.6, "volume_per_cation_site_A3": 24.33, "by_element": {"Zn": {"coordination": 4.0, "bond_A": 1.971, "bader_charge_e": 1.27}, "Mn": {"coordination": 4.0, "bond_A": 2.036, "bader_charge_e": 1.42}, "O": {"coordination": 4.0, "bond_A": 1.99, "bader_charge_e": -1.32}}, "moment_muB": 80.0}, "r²SCAN": {"a_A": 4.614}, "PBEsol": {"a_A": 4.597}, "LDA": {"a_A": 4.539}, "gap_eV": {"r²SCAN+rVV10": 0.02, "r²SCAN": 0.02, "PBEsol": 0.0, "LDA": 0.0, "HSE06": 0.94}, "last_filled_and_first_empty_levels'_shifts_from_the_wurtzite_phase_eV": {"HSE06": [0.01, -0.12]}}}, "r²SCAN+rVV10_structure_of_the_wurtzite_phase": {"cell_A": [[9.82, 0.0, 0.0], [0.0, 11.34, 0.0], [0.0, 0.0, 10.506]], "fractional_positions": {"Zn": "0.9986 0.0047 0.9992; 0.1663 0.2478 0.9998; 0.9989 0.1642 0.2496; 0.9973 0.0034 0.5002; 0.1619 0.2503 0.5005; 0.9979 0.1676 0.7506; 0.1653 0.4159 0.7509; 0.9976 0.6673 0.2530; 0.1630 0.9201 0.2504; 0.9966 0.4984 0.5041; 0.9976 0.6668 0.7467; 0.1630 0.9190 0.7498; 0.3328 0.1667 0.2537; 0.5028 0.4141 0.2513; 0.5040 0.2493 0.4974; 0.3346 0.4989 0.0014; 0.5011 0.7488 0.9979; 0.5028 0.9183 0.2525; 0.5032 0.7507 0.5024; 0.5029 0.9164 0.7483; 0.8325 0.2486 0.9983; 0.6687 0.1647 0.2537; 0.6695 0.9993 0.5008; 0.8333 0.2487 0.5021; 0.6694 0.1652 0.7476; 0.8338 0.4152 0.7489; 0.6655 0.5005 0.9988; 0.8355 0.9185 0.2531; 0.6702 0.5008 0.5017; 0.8318 0.7513 0.5013; 0.6703 0.6683 0.7486; 0.8359 0.9187 0.7466", "Mn": "0.1657 0.4126 0.2481; 0.9987 0.4954 0.9946; 0.1629 0.7519 0.0009; 0.1608 0.7516 0.4983; 0.3330 0.9978 0.0039; 0.5012 0.2519 0.0043; 0.3352 0.0007 0.4966; 0.3313 0.1665 0.7463; 0.5049 0.4166 0.7480; 0.3350 0.6685 0.2474; 0.3343 0.4967 0.4972; 0.3339 0.6691 0.7509; 0.6678 0.0000 0.0010; 0.8320 0.4127 0.2516; 0.8314 0.7521 0.9980; 0.6675 0.6676 0.2514", "O": "0.9985 0.0005 0.1878; 0.1660 0.2422 0.1885; 0.9978 0.1677 0.4381; 0.1593 0.4153 0.4424; 0.0000 0.0036 0.6881; 0.1600 0.2520 0.6884; 0.9995 0.1696 0.9389; 0.1728 0.4127 0.9402; 0.9987 0.5048 0.1897; 0.1609 0.7539 0.1963; 0.9920 0.6622 0.4413; 0.1600 0.9222 0.4376; 0.9997 0.4997 0.6929; 0.1611 0.7536 0.6931; 0.9982 0.6649 0.9334; 0.1606 0.9214 0.9374; 0.3341 0.9999 0.1991; 0.5013 0.2469 0.1989; 0.3321 0.1742 0.4422; 0.5084 0.4150 0.4399; 0.3336 0.9936 0.6917; 0.5055 0.2464 0.6856; 0.3311 0.1680 0.9411; 0.4999 0.4207 0.9416; 0.3386 0.4963 0.1908; 0.5023 0.7573 0.1855; 0.3378 0.6702 0.4432; 0.5070 0.9147 0.4403; 0.3291 0.4975 0.6918; 0.5061 0.7514 0.6900; 0.3349 0.6647 0.9468; 0.5006 0.9123 0.9362; 0.6687 0.0000 0.1952; 0.8331 0.2434 0.1870; 0.6692 0.1647 0.4417; 0.8328 0.4142 0.4454; 0.6682 0.9997 0.6893; 0.8336 0.2500 0.6899; 0.6691 0.1686 0.9353; 0.8261 0.4129 0.9377; 0.6633 0.4982 0.1868; 0.8376 0.7548 0.1925; 0.6674 0.6661 0.4451; 0.8346 0.9165 0.4416; 0.6741 0.5039 0.6891; 0.8341 0.7528 0.6896; 0.6634 0.6643 0.9372; 0.8390 0.9211 0.9339"}}, "notes_on_the_results": {"doubts": ["In the wurtzite phase our DFT code warned of lower_energy_magnetic_state.", "In r²SCAN+rVV10 the wurtzite phase has almost no gap, for which these k-points are few.", "In r²SCAN+rVV10 the layered phase has almost no gap, for which these k-points are few.", "In the r²SCAN+rVV10 relaxation's own k-point and electronic state, the layered phase lies at 73.4 meV per formula unit, and not 70.5.", "In r²SCAN+rVV10 the rock salt phase has almost no gap, for which these k-points are few.", "In the zinc blende phase our DFT code warned of lower_energy_magnetic_state.", "In r²SCAN+rVV10 the zinc blende phase has almost no gap, for which these k-points are few."]}, "run_times": ["one phase's search with PET-MAD, and its r²SCAN+rVV10 relaxations in our DFT code, 6 runs (96 atoms): 162 to 552 s each on 8 vCPUs (AMD EPYC, AMD EPYC 9755, Intel Xeon).", "one route's r²SCAN+rVV10 relaxations and elastic bands in our DFT code, with starts and steps from PET-MAD (96 atoms): 1,757 s on 8 vCPUs (AMD EPYC 9755).", "r²SCAN+rVV10 single points in our DFT code, with a search for lower electronic states and Bader charges (96 atoms): 2,763 s on 8 vCPUs (AMD EPYC 9755).", "the phases, bands and saddle relaxed again in r²SCAN, in our DFT code, with steps from PET-MAD (96 atoms): 1,049 s on 8 vCPUs (AMD EPYC 9755).", "r²SCAN single points in our DFT code, with a search for lower electronic states (96 atoms): 1,983 s on 8 vCPUs (AMD EPYC 9755).", "the phases, bands and saddle relaxed again in PBEsol, in our DFT code, with steps from PET-MAD (96 atoms): 2,016 s on 8 vCPUs (AMD EPYC 9755).", "PBEsol single points in our DFT code, with a search for lower electronic states (96 atoms): 877 s on 8 vCPUs (AMD EPYC 9755).", "the phases, bands and saddle relaxed again in LDA, in our DFT code, with steps from PET-MAD (96 atoms): 3,087 s on 8 vCPUs (AMD EPYC 9755).", "LDA single points in our DFT code, with a search for lower electronic states (96 atoms): 778 s on 8 vCPUs (AMD EPYC 9755).", "HSE06 single points in our DFT code, with a search for lower electronic states (96 atoms): 102 s on one H100."]}